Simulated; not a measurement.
{"formula": "BiSBr", "space_group": "Pnma", "property": "relaxed structure and ground state", "method": {"name": "SCAN", "program": "VASP 6.6.1", "in_general": "The crystal is relaxed with density functional theory in VASP, a plane-wave PAW code, using SCAN, a meta-GGA functional, with spin. DFT starts from a learned potential's guess (PET-MAD or PET-OMat) where that lies near the starting structure, and from the starting structure too where the guess goes far. A few collinear magnetic orders are tried wherever a moment survives, and the relaxation keeps the starting symmetry unless such an order lowers it. All this is at 0 K, for perfectly ordered crystals, without zero-point energy, spin–orbit coupling, a Hubbard U or long-range dispersion forces. VASP gives the energies, forces and stresses, and our own optimiser moves the atoms and the cell, with the stress corrected for the finite cutoff.", "caveats": ["Spin–orbit coupling, which is left out, may narrow this gap. In our tests on 266 insulators with bismuth, pooled over methods from PBE and r²SCAN to hybrids and G₀W₀, it took 0.45 eV off the gap in the median, and up to 1.7."]}, "values": {"volume_Å3_per_atom": 28.3, "density_g_per_cm3": 6.28, "formation_energy_eV_per_atom": -0.52, "band_gap_eV": 2.17, "least_direct_gap_eV": 2.19, "magnetic_order": "none"}, "structure": {"cell": {"a": 8.29, "b": 4.061, "c": 10.086}, "sites": [["Bi", "4c", 0.1299, 0.25, 0.1318], ["S", "4c", 0.3324, 0.25, 0.4531], ["Br", "4c", 0.0168, 0.25, 0.68]], "relaxed_in": "SCAN", "starting_structure": "a calculated one from the Materials Project", "before_relaxation": {"space_group": "Pnma", "cell": {"a": 8.39, "b": 4.085, "c": 10.011}, "sites": [["Bi", "4c", 0.128, 0.25, 0.1326], ["S", "4c", 0.3347, 0.25, 0.4524], ["Br", "4c", 0.0126, 0.25, 0.6789]]}}, "notes_on_the_results": {"notes": ["Relaxed BiSBr: space group Pnma, 12 atoms in the primitive cell, 28.30 Å³ per atom, 6.28 g/cm³", "Neighbours: Bi has 3 S (1 at 2.61 and 2 at 2.73 Å) and 4 Br (2 at 3.03 and 2 at 3.60 Å) [1 more S at 3.65 Å]. S has 3 Bi (1 at 2.61 and 2 at 2.73 Å). Br has 4 Bi (2 at 3.03 and 2 at 3.60 Å, the nearest two 84° apart). The shortest Bi–Bi distance is 3.98 Å.", "The strongest bonds, judged by their lengths, form chains, and the shortest contact between those is S–Br at 3.48 Å.", "Formation energy: −0.520 eV per atom, from rhombohedral Bi (space group R-3m), orthorhombic S₈ (space group Fddd) and solid Br₂ (space group Cmce).", "Magnetism: no moments survive from a start with parallel spins.", "Band gap (SCAN): 2.17 eV, indirect, from a point near k = (0, 0.19, 0) to a point near k = (0.25, 0, 0.33). The least direct gap is 2.19 eV, at a point near k = (0.21, 0, 0.3). Spin–orbit coupling, which is left out, may narrow this gap. In our tests on 266 insulators with bismuth, pooled over methods from PBE and r²SCAN to hybrids and G₀W₀, it took 0.45 eV off the gap in the median, and up to 1.7. Here k is in the reciprocal axes of the conventional cell."]}, "run_times": {"this_calculation": ["VASP, SCAN single point (12 atoms, 16 k-points, spin-polarised, light settings): 2.5 min on 4 vCPUs (AMD EPYC).", "The learned potential PET-OMat, finite-difference Hessian to precondition DFT's relaxation, 2 runs (12 atoms): 9 to 13 s each on 4 vCPUs (AMD EPYC).", "VASP, SCAN relaxation (12 atoms, 16 k-points, 7 steps): 8.0 min on 4 vCPUs (AMD EPYC).", "VASP, SCAN relaxation (12 atoms, 72 k-points, 4 steps): 3.9 min on 16 vCPUs (AMD EPYC).", "VASP, SCAN single point with band energies (12 atoms, 36 k-points, bands at 114 k-points): 4.5 min on 16 vCPUs (AMD EPYC).", "Together these used 3.0 vCPU-hours."]}}